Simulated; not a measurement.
{"formula": "InNbO4", "space_group": "P2/c", "property": "relaxed structure and ground state", "method": {"name": "revPBE+D3", "program": "dft", "in_general": "The crystal is relaxed with density functional theory in a plane-wave PAW code, using revPBE+D3, with spin. That is revPBE, a GGA functional, with the D3(BJ) correction for dispersion forces. DFT starts from a learned potential's guess (PET-MAD or PET-OMat) where that lies near the starting structure, and from the starting structure too where the guess goes far. A few collinear magnetic orders are tried wherever a moment survives, and the relaxation keeps the starting symmetry unless such an order lowers it. All this is at 0 K, for perfectly ordered crystals, without zero-point energy, spin–orbit coupling or a Hubbard U."}, "structure": {"cell": {"a": 4.871, "b": 5.835, "c": 5.171, "beta": 91}, "sites": [["In", "2e", 0, 0.1824, 0.25], ["Nb", "2f", 0.5, 0.6782, 0.25], ["O", "4g", 0.2423, 0.1182, 0.5985], ["O", "4g", 0.2842, 0.3989, 0.0603]], "relaxed_in": "revPBE+D3", "starting_structure": "a measured one from the Crystallography Open Database", "before_relaxation": {"space_group": "P2/c", "cell": {"a": 4.835, "b": 5.771, "c": 5.144, "beta": 91.13}, "sites": [["In", "2e", 0, 0.1825, 0.25], ["Nb", "2f", 0.5, 0.6779, 0.25], ["O", "4g", 0.24, 0.118, 0.599], ["O", "4g", 0.283, 0.398, 0.062]]}}, "values": {"volume_Å3_per_atom": 12.24, "density_g_per_cm3": 6.14, "formation_energy_eV_per_atom": -2.153, "band_gap_eV": 3.26, "least_direct_gap_eV": 3.37, "magnetic_order": "none"}, "measured": ["Measured at an unlisted temperature: a = 4.835 Å, b = 5.771 Å, c = 5.144 Å and β = 91.13° (Brixner and Chen, Materials Research Bulletin 15, 607, 1980; COD 1524100). The relaxed volume is 2.4% larger. In the measured cell, the relaxed fractional coordinates put every atom within 0.02 Å of its measured place."], "notes_on_the_results": {"notes": ["Relaxed InNbO₄: space group P2/c, 12 atoms in the primitive cell, 12.24 Å³ per atom, 6.14 g/cm³", "Neighbours: In has 6 O (2 at 2.13, 2 at 2.17 and 2 at 2.26 Å) [InO₆ octahedron, angles 78 to 107°]. Nb has 6 O (2 at 1.89, 2 at 1.98 and 2 at 2.17 Å) [NbO₆ octahedron, uneven bonds, angles 74 to 102°]. O1 has 1 Nb at 1.89 Å and 2 In at 2.17 and 2.26 Å. O2 has 2 Nb at 1.98 and 2.17 Å and 1 In at 2.13 Å. The shortest Nb–Nb distance is 3.32 Å, In–In 3.35 Å and In–Nb 3.61 Å.", "Formation energy: −2.153 eV per atom, from fcc In (space group Fm-3m, not its usual form), bcc Nb (space group Im-3m) and O₂ molecules.", "Magnetism: no moments survive from a start with parallel spins.", "Band gap (revPBE+D3): 3.26 eV, indirect, from a point near k = (0.31, 0, −0.25) to a point near k = (0.16, 0, 0.49). The least direct gap is 3.37 eV, at the zone-boundary point k = (0, 0.5, 0). Here k is in the reciprocal axes of the conventional cell."]}, "run_times": {"this_calculation": ["revPBE+D3 single point, 2 runs (12 atoms): 5 s (72 k-points, spin-polarised) and 9 s (256 k-points) on 4 vCPUs (AMD EPYC).", "revPBE+D3 relaxation (12 atoms, 72 k-points, 7 steps): 8 s on 4 vCPUs (AMD EPYC).", "revPBE+D3 single point with band energies, 3 runs (12 atoms, 72 k-points): from 5 s (bands at 20 k-points) to 9 s (bands at 149 k-points) on 4 vCPUs (AMD EPYC), summing to 20 s.", "s-dftd3, D3 dispersion energies at several volumes (12 atoms): 1 s on 4 vCPUs (AMD EPYC).", "Together these used 2.9 vCPU-minutes."]}}